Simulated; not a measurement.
{"formula": "La2O2Se", "space_group": "P-3m1", "property": "Bader charges", "method": {"name": "r²SCAN, with Bader's analysis of the density", "program": "our DFT code", "known_error": "In our tests on over 100 crystals, our DFT code's and VASP's mean charges of an element differed by 0.01 e in the median, and by about 0.3 e at most, in perchlorates, where our DFT code's match a calculation with all the electrons."}, "notes": ["A Bader charge is not an oxidation state: in a salt it's usually smaller, and in an alloy it also counts how the atoms share the space.", "Our own script averages the atoms' charges, and gives any maximum of the density on a bond between two like atoms of a non-metal or metalloid to those atoms.", "The remaining notes are on the crystal's structure and ground state.", "The gap in r²SCAN is typically 20 to 30% too narrow, by our tests."], "values": {"mean_charges_e": {"La": 2.03, "O": -1.38, "Se": -1.31}, "mean_basin_volumes_Å3": {"La": 19.9, "O": 15.6, "Se": 33.0}}, "structure": {"cell": {"a": 4.093, "c": 7.172}, "sites": [["La", "2d", "1/3", "2/3", 0.2885], ["O", "2d", "1/3", "2/3", 0.6236], ["Se", "1a", 0, 0, 0]], "relaxed_in": "r²SCAN", "starting_structure": "a measured one from the Crystallography Open Database"}, "ground_state": {"method": "r²SCAN", "program": "our DFT code", "energy_above_hull_meV_per_atom": 0, "magnetic_order": "none"}, "run_times": {"this_property": ["Our DFT code, r²SCAN single point with Bader charges (5 atoms, 450 k-points): 6 s on 4 vCPUs (AMD EPYC)."]}}